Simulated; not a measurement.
{"material": "amorphous SiO₂/largely crystalline HfO₂ with an oxide layer of 75% Mg and 25% Pr", "family": "dipole layers between amorphous silica and largely crystalline hafnia", "design": {"dopant": "Mg", "codopant": "Pr", "share": 25}, "added_cations_1e14_per_cm2": {"Mg": 5.44, "Pr": 1.81}, "method": "Learned potentials made this structure. NEP89 quenched the two films, and PET-MAD relaxed them, and then, with every mass set to 25 u, melted the middle of the stack at 5000 K, held it at 3200 K for 4.5 ps, cooled it to 1400 K in 9 ps and then to 100 K, and relaxed it. r²SCAN in our DFT code at 500 eV (PAW, Γ point, dipole correction) then relaxed it for up to 12 steps, towards 0.12 eV/Å. Atoms tagged 0 stayed where the potentials put them, and those tagged 2 moved as one body. The undoped stacks' and crystalline oxides' values were calculated beforehand in our DFT code, with the same PAW files. A threshold shift is the vacuum step of a blank, which is the same stack with a layer of HfO₂, less this stack's. The learned potential is poor for open 4f shells, so it melted La in place of Pr, and only the DFT relaxation tells the two apart. There Pr is trivalent, with its 4f electrons held in the core, so their levels are left out of the gap.", "check_against_measurements": "This method missed its check: for six elements, differences between mean shifts were 0.32 V off, where 0.25 was allowed and predicting no change gives 0.44. That supports a large change's direction, and not its size. The other quantities are unchecked. No measured shift was compared for Pr.", "limits": "There is no silicon channel, gate metal or fixed charge, and the layer was put at the interface by hand. The potentials have no explicit long-range electrostatics. PET-MAD's energies favour large dipoles more than r²SCAN's do, so it probably exaggerates differences between layers. The slab's free faces can set its gap. The melt's height is fixed by an assumed volume for each oxide, which the added thickness mostly repeats.", "note": "This is one small glass. Its step scatters from glass to glass by 0.6 to 1.2 V, depending on the layer, so only the mean of many is a prediction. A state's shares are as our DFT code divides it among the atoms, and another division would give other shares.", "caution": "Some of these results are doubtful; see the notes after them.", "zero_of_the_shifts": "The blank only adds HfO₂ to HfO₂, which should shift nothing, yet its vacuum step lies 0.26 ± 0.05 V from that of the stack with no layer, for an unknown cause. So the zero of these shifts is unsure by about that much, and those from the blank were mostly more negative than the measured ones.", "threshold_shift_of_all_cells_V": {"mean": -0.412, "standard_error": 0.072, "cells": 128, "mean_from_the_stack_with_no_layer": -0.147}, "r2SCAN": {"vacuum_step_hafnia_less_silica_eV": 0.148, "slab_gap_eV": 3.926, "highest_filled_state_shares": {"O": 0.96, "Si": 0.0, "Hf": 0.04, "Mg": 0.0, "Pr": 0.0}, "lowest_empty_state_shares": {"O": 0.64, "Si": 0.12, "Hf": 0.11, "Mg": 0.06, "Pr": 0.07}, "threshold_shift_V": -1.032, "largest_force_left_eV_per_angstrom": 0.099, "dopants": {"Mg": {"effective_coordination_number": 4.45, "oxygen_bond_angstrom": 2.037, "share_of_its_oxygens_on_Si": 0.35, "share_of_its_oxygens_on_Hf": 0.75}, "Pr": {"effective_coordination_number": 5.74, "oxygen_bond_angstrom": 2.422, "share_of_its_oxygens_on_Si": 0.08, "share_of_its_oxygens_on_Hf": 0.92}}, "Si_O_Si_bridges": 45, "oxygens_on_one_Si": 6, "O_O_bonds": 0}, "structure_from_the_learned_potentials": {"cell_angstrom": [10.5, 10.5, 28.0], "elements": "O Si O O O O Si O O O Si O O Si O O Si Si Si O O Si O O O Si Si O Si O O O Si O O Si Si O O Si O Si O Si O O O O Si Si O O Si O O Si O O Si O O O O O O O Si O O O Si O O O Hf O O O O O Hf O O Hf O O Hf O O O Hf O O O Hf O O O Hf O Hf O O O O O O O O O O O Hf O O Hf Hf Hf O O Hf O O Hf Hf Hf Hf Hf Hf Hf O O O Hf Hf Hf O O O O O O Hf O Mg Mg O Pr O Mg Mg O Mg O O O Mg O O O Pr", "tags": "01001000101100110111010010110011010010011000100000010010000101110110111111221222111211221221211221211122211212222211212222212122211111112111121211111111111111111", "positions_angstrom": [[7.891, 5.193, 6.27], [9.275, 1.92, 10.433], [6.822, 0.282, 8.0], [1.609, 0.13, 7.95], [1.716, 1.667, 10.293], [0.536, 1.276, 5.829], [8.693, 3.921, 6.934], [8.406, 7.182, 7.971], [3.13, 7.964, 12.893], [0.491, 7.145, 7.864], [8.9, 4.726, 10.022], [7.79, 1.89, 9.793], [2.058, 3.404, 5.32], [9.74, 7.282, 8.91], [9.719, 6.126, 10.037], [7.113, 9.081, 9.989], [4.563, 2.6, 8.209], [2.474, 7.092, 11.725], [3.74, 4.546, 11.404], [7.439, 5.047, 10.61], [5.439, 8.671, 7.703], [0.038, 8.701, 11.188], [3.94, 5.146, 5.181], [1.858, 6.798, 5.591], [3.542, 4.799, 9.778], [4.308, 0.776, 5.88], [6.228, 6.072, 10.886], [0.95, 9.979, 11.654], [6.03, 9.64, 8.854], [7.02, 7.79, 5.797], [5.626, 1.483, 11.86], [4.138, 2.24, 9.735], [7.302, 1.797, 8.266], [10.108, 8.685, 9.635], [4.41, 7.724, 5.436], [0.564, 7.515, 6.267], [7.449, 8.796, 11.578], [9.622, 7.086, 5.639], [4.414, 2.258, 5.131], [1.772, 0.907, 11.717], [9.177, 1.078, 11.775], [1.221, 1.483, 8.753], [6.127, 2.892, 8.306], [3.434, 6.524, 5.917], [5.151, 5.267, 11.79], [3.928, 3.719, 7.254], [5.436, 10.142, 5.523], [4.317, 1.161, 7.472], [8.194, 6.815, 6.391], [3.628, 3.622, 5.665], [8.135, 2.38, 6.982], [0.896, 7.436, 11.658], [0.884, 2.815, 6.249], [3.536, 6.479, 7.527], [10.125, 1.417, 9.124], [1.424, 10.497, 6.328], [8.848, 4.271, 8.495], [2.868, 0.084, 5.592], [5.616, 8.594, 6.086], [9.608, 3.504, 10.816], [0.703, 9.109, 6.01], [6.77, 7.312, 11.804], [2.569, 5.482, 12.146], [4.882, 10.25, 9.814], [10.112, 3.799, 6.161], [5.474, 6.509, 9.496], [3.876, 6.291, 9.13], [1.507, 2.741, 7.766], [3.068, 7.268, 10.189], [9.097, 8.644, 11.929], [4.564, 1.033, 10.745], [3.375, 0.509, 11.792], [2.907, 6.182, 19.223], [6.428, 6.159, 19.186], [9.987, 0.636, 21.339], [8.239, 10.019, 21.052], [7.765, 0.426, 16.781], [6.487, 9.697, 22.864], [8.238, 7.296, 20.86], [8.235, 2.046, 20.853], [10.058, 4.689, 15.98], [6.27, 1.862, 14.412], [1.897, 8.795, 18.194], [4.736, 8.55, 22.441], [9.554, 6.614, 14.924], [0.836, 6.152, 16.864], [1.236, 8.552, 22.445], [1.236, 4.773, 21.055], [8.289, 4.191, 15.014], [4.736, 10.02, 21.05], [8.236, 3.297, 22.439], [4.779, 0.435, 17.062], [8.237, 4.771, 21.053], [6.185, 2.903, 17.084], [8.251, 7.016, 18.652], [2.988, 2.005, 22.809], [2.991, 7.256, 22.817], [8.139, 5.835, 17.054], [6.486, 5.885, 21.344], [1.511, 0.838, 16.489], [0.186, 8.003, 15.88], [3.586, 3.158, 17.805], [4.734, 4.772, 21.054], [6.483, 7.257, 22.812], [6.486, 2.005, 22.807], [9.993, 0.642, 19.192], [9.736, 8.266, 17.65], [4.733, 7.297, 20.857], [3.682, 10.462, 14.601], [4.734, 2.046, 20.853], [9.983, 2.003, 22.812], [1.236, 10.021, 21.052], [2.986, 0.636, 21.338], [1.233, 7.299, 20.863], [5.701, 5.299, 14.927], [4.709, 3.959, 16.295], [8.238, 8.549, 22.443], [1.171, 7.083, 18.705], [2.985, 9.698, 22.865], [1.233, 2.048, 20.855], [4.735, 3.297, 22.439], [9.988, 9.696, 22.868], [9.984, 7.254, 22.821], [2.947, 9.991, 16.942], [9.986, 5.887, 21.347], [7.832, 2.278, 15.813], [1.235, 3.299, 22.441], [6.488, 0.634, 21.337], [2.985, 5.887, 21.346], [8.23, 10.448, 18.608], [9.964, 6.086, 19.275], [4.335, 5.799, 17.016], [6.556, 0.818, 19.25], [7.501, 6.154, 15.242], [4.437, 1.565, 13.718], [4.67, 6.95, 18.602], [6.486, 4.445, 22.867], [7.205, 8.723, 18.386], [4.54, 8.419, 17.264], [0.778, 3.716, 14.852], [3.663, 3.076, 14.803], [9.986, 4.444, 22.869], [4.804, 1.725, 18.552], [2.984, 4.445, 22.869], [2.138, 3.571, 13.543], [0.39, 1.667, 14.974], [8.959, 1.356, 14.424], [1.151, 2.134, 18.397], [1.463, 1.606, 13.13], [9.221, 10.186, 13.367], [6.213, 9.484, 16.726], [6.574, 7.931, 15.404], [2.114, 9.415, 13.893], [2.227, 8.411, 15.625], [7.174, 9.868, 12.723], [3.052, 0.758, 19.042], [7.37, 1.358, 12.777], [3.516, 3.171, 12.171], [9.654, 2.91, 16.895], [0.136, 9.41, 14.433], [4.354, 7.295, 15.031]]}, "structure_after_r2SCAN": {"cell_angstrom": [10.5, 10.5, 28.0], "elements": "O Si O O O O Si O O O Si O O Si O O Si Si Si O O Si O O O Si Si O Si O O O Si O O Si Si O O Si O Si O Si O O O O Si Si O O Si O O Si O O Si O O O O O O O Si O O O Si O O O Hf O O O O O Hf O O Hf O O Hf O O O Hf O O O Hf O O O Hf O Hf O O O O O O O O O O O Hf O O Hf Hf Hf O O Hf O O Hf Hf Hf Hf Hf Hf Hf O O O Hf Hf Hf O O O O O O Hf O Mg Mg O Pr O Mg Mg O Mg O O O Mg O O O Pr", "tags": "01001000101100110111010010110011010010011000100000010010000101110110111111221222111211221221211221211122211212222211212222212122211111112111121211111111111111111", "positions_angstrom": [[7.891, 5.193, 6.27], [9.279, 1.92, 10.403], [6.822, 0.282, 8.0], [1.609, 0.13, 7.95], [1.686, 1.724, 10.275], [0.536, 1.276, 5.829], [8.693, 3.921, 6.934], [8.406, 7.182, 7.971], [3.072, 8.056, 12.787], [0.491, 7.145, 7.864], [8.907, 4.727, 10.022], [7.788, 1.916, 9.784], [2.058, 3.404, 5.32], [9.74, 7.282, 8.91], [9.734, 6.119, 10.024], [7.1, 9.036, 9.948], [4.563, 2.6, 8.209], [2.424, 7.142, 11.659], [3.698, 4.569, 11.365], [7.444, 5.059, 10.596], [5.439, 8.671, 7.703], [-0.02, 8.725, 11.172], [3.94, 5.146, 5.181], [1.858, 6.798, 5.591], [3.506, 4.816, 9.743], [4.308, 0.776, 5.88], [6.211, 6.056, 10.869], [0.944, 9.984, 11.564], [6.03, 9.64, 8.854], [7.02, 7.79, 5.797], [5.562, 1.553, 11.806], [4.088, 2.238, 9.701], [7.302, 1.797, 8.266], [10.06, 8.701, 9.612], [4.41, 7.724, 5.436], [0.564, 7.515, 6.267], [7.394, 8.799, 11.547], [9.622, 7.086, 5.639], [4.414, 2.258, 5.131], [1.732, 0.919, 11.662], [9.176, 1.045, 11.709], [1.221, 1.483, 8.753], [6.127, 2.892, 8.306], [3.434, 6.524, 5.917], [5.141, 5.219, 11.739], [3.928, 3.719, 7.254], [5.436, 10.142, 5.523], [4.317, 1.161, 7.472], [8.194, 6.815, 6.391], [3.628, 3.622, 5.665], [8.135, 2.38, 6.982], [0.837, 7.451, 11.621], [0.884, 2.815, 6.249], [3.536, 6.479, 7.527], [10.114, 1.418, 9.081], [1.424, 10.497, 6.328], [8.848, 4.271, 8.495], [2.868, 0.084, 5.592], [5.616, 8.594, 6.086], [9.616, 3.499, 10.802], [0.703, 9.109, 6.01], [6.729, 7.305, 11.798], [2.553, 5.542, 12.095], [4.879, 10.252, 9.803], [10.112, 3.799, 6.161], [5.457, 6.512, 9.485], [3.859, 6.303, 9.121], [1.507, 2.741, 7.766], [3.027, 7.3, 10.128], [9.031, 8.652, 11.892], [4.529, 1.041, 10.713], [3.327, 0.519, 11.727], [2.693, 6.264, 18.96], [6.192, 6.275, 18.894], [9.755, 0.746, 21.058], [8.008, 10.13, 20.771], [7.588, 0.564, 16.571], [6.256, 9.808, 22.583], [8.006, 7.406, 20.579], [8.003, 2.156, 20.571], [9.86, 4.822, 15.703], [6.111, 1.969, 14.321], [1.793, 8.866, 18.037], [4.504, 8.66, 22.16], [9.38, 6.724, 14.638], [0.644, 6.24, 16.6], [1.004, 8.662, 22.164], [1.004, 4.883, 20.773], [8.098, 4.295, 14.751], [4.504, 10.13, 20.768], [8.004, 3.407, 22.157], [4.602, 0.606, 16.835], [8.005, 4.881, 20.771], [6.005, 3.082, 16.921], [8.03, 7.106, 18.369], [2.756, 2.115, 22.527], [2.759, 7.366, 22.536], [7.925, 5.965, 16.748], [6.255, 5.995, 21.062], [1.331, 0.944, 16.274], [0.012, 8.074, 15.654], [3.377, 3.32, 17.591], [4.502, 4.882, 20.772], [6.251, 7.367, 22.531], [6.254, 2.115, 22.525], [9.792, 0.762, 18.918], [9.575, 8.36, 17.408], [4.501, 7.407, 20.576], [3.563, 10.493, 14.488], [4.502, 2.156, 20.571], [9.751, 2.114, 22.53], [1.004, 10.131, 20.77], [2.754, 0.746, 21.056], [1.001, 7.409, 20.581], [5.501, 5.436, 14.708], [4.527, 4.124, 16.115], [8.006, 8.659, 22.162], [0.968, 7.18, 18.461], [2.753, 9.808, 22.584], [1.001, 2.158, 20.574], [4.503, 3.407, 22.157], [9.756, 9.806, 22.587], [9.752, 7.364, 22.539], [2.778, 10.129, 16.796], [9.754, 5.997, 21.065], [7.66, 2.433, 15.685], [1.003, 3.409, 22.159], [6.256, 0.744, 21.056], [2.753, 5.997, 21.064], [8.021, 10.558, 18.395], [9.738, 6.185, 18.994], [4.104, 5.964, 16.784], [6.327, 0.925, 18.985], [7.314, 6.28, 14.924], [4.302, 1.628, 13.65], [4.442, 7.107, 18.376], [6.254, 4.555, 22.585], [7.028, 8.833, 18.126], [4.384, 8.583, 17.038], [0.572, 3.81, 14.599], [3.5, 3.152, 14.682], [9.754, 4.554, 22.587], [4.604, 1.885, 18.323], [2.752, 4.555, 22.587], [2.013, 3.621, 13.416], [0.204, 1.764, 14.797], [8.762, 1.47, 14.269], [0.943, 2.268, 18.153], [1.399, 1.619, 13.055], [9.048, 10.252, 13.304], [6.037, 9.644, 16.486], [6.431, 8.073, 15.158], [1.981, 9.503, 13.78], [2.046, 8.485, 15.467], [7.085, 9.925, 12.624], [2.842, 0.869, 18.759], [7.284, 1.46, 12.733], [3.419, 3.189, 12.086], [9.477, 3.073, 16.691], [0.006, 9.519, 14.254], [4.195, 7.457, 14.901]]}, "notes_on_the_results": {"known_limit": "Where our DFT code holds a lanthanide's 4f shell in the core, it uses pslibrary's PAW files with an added f projector. That projector was set by agreement with VASP, so a repeat in VASP isn't wholly independent. "}, "run_times": ["melt and quench of 2 cells with the learned potential PET-MAD, 64 runs (161 atoms): 2,188 to 4,863 s each on 4 vCPUs (AMD EPYC, Intel Xeon).", "r²SCAN relaxation in our DFT code, 128 runs (161 atoms): 121 to 919 s each on 16 vCPUs (AMD EPYC, Intel Xeon).", "HSE06 single point in our DFT code, 4 runs (161 atoms): 596 to 662 s each on 16 vCPUs (AMD EPYC)."]}